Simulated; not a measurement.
{"formula": "LaAgSe2", "space_group": "P2_1/c", "property": "infrared spectrum", "method": {"name": "r²SCAN+rVV10, from the harmonic vibrations at Γ and the Born charges, with the response to a field in r²SCAN", "program": "dft", "known_error": "In our tests of r²SCAN on 200 measured infrared and Raman lines of 41 crystals, half of the frequencies were within 1.6% and nine in ten within 7%, soft ones worst, but no intensity was compared with a measurement."}, "notes": ["By symmetry, the optical modes are 12Ag + 12Bg, seen in Raman spectra alone; and 11Au + 10Bu, seen in infrared spectra alone.", "Only a few kinds of bond are examined in naming a mode's motion, so it may also stretch others.", "The lines are at their harmonic, transverse frequencies. Stability away from Γ wasn't calculated. Intensities are areas, averaged over directions and for a mole of the formula as it's written. A relative one has the largest as 100, and is null where symmetry forbids the line. Brackets give the direction of the field that is absorbed. Only the main shares of the kinetic energy are given.", "The remaining notes are on the crystal's structure and ground state.", "r²SCAN+rVV10 puts Cu's and Ag's filled d levels too high, so such a compound's gap is typically 0.6 to 1.1 eV too narrow, and can close."], "caution": "Some of these results are doubtful; see the notes after them.", "structure": {"cell": {"a": 7.015, "b": 7.709, "c": 7.458, "beta": 98.64}, "sites": [["Ag", "4e", 0.0821, 0.1635, 0.0457], ["La", "4e", 0.306, 0.5474, 0.2017], ["Se", "4e", 0.104, 0.6057, 0.794], ["Se", "4e", 0.4343, 0.2312, 0.9945]], "relaxed_in": "r²SCAN+rVV10", "starting_structure": "a calculated one from the Alexandria database"}, "values": {"infrared_active_lines": 21, "strongest_line_cm-1": 136, "its_intensity_km_per_mol": 218, "total_intensity_km_per_mol": 960, "highest_polar_longitudinal_frequency_cm-1": 207, "lines": [{"frequency_cm-1": 40, "symmetry": "Ag", "relative_intensity": null, "raman_active": true, "kinetic_energy": "Ag 81%, Se 16%"}, {"frequency_cm-1": 45, "symmetry": "Au (∥ b)", "relative_intensity": 0, "raman_active": false, "kinetic_energy": "Ag 67%, Se 22%"}, {"frequency_cm-1": 53, "symmetry": "Bg", "relative_intensity": null, "raman_active": true, "kinetic_energy": "Ag 84%"}, {"frequency_cm-1": 63, "symmetry": "Bu (⊥ b)", "relative_intensity": 0, "raman_active": false, "kinetic_energy": "Ag 84%"}, {"frequency_cm-1": 64, "symmetry": "Bg", "relative_intensity": null, "raman_active": true, "kinetic_energy": "La 45%, Ag 34%, Se 22%"}, {"frequency_cm-1": 66, "symmetry": "Bu (⊥ b)", "relative_intensity": 0, "raman_active": false, "kinetic_energy": "Ag 51%, Se 28%, La 22%"}, {"frequency_cm-1": 70, "symmetry": "Au (∥ b)", "relative_intensity": 2, "raman_active": false, "kinetic_energy": "Ag 53%, Se 24%, La 23%"}, {"frequency_cm-1": 72, "symmetry": "Au (∥ b)", "relative_intensity": 3, "raman_active": false, "kinetic_energy": "Ag 63%, Se 28%"}, {"frequency_cm-1": 72, "symmetry": "Ag", "relative_intensity": null, "raman_active": true, "kinetic_energy": "Ag 71%, Se 25%"}, {"frequency_cm-1": 74, "symmetry": "Bg", "relative_intensity": null, "raman_active": true, "kinetic_energy": "Ag 44%, La 41%"}, {"frequency_cm-1": 75, "symmetry": "Au (∥ b)", "relative_intensity": 1, "raman_active": false, "kinetic_energy": "La 79%"}, {"frequency_cm-1": 79, "symmetry": "Ag", "relative_intensity": null, "raman_active": true, "kinetic_energy": "La 76%, Se 22%"}, {"frequency_cm-1": 85, "symmetry": "Ag", "relative_intensity": null, "raman_active": true, "kinetic_energy": "La 83%"}, {"frequency_cm-1": 89, "symmetry": "Bg", "relative_intensity": null, "raman_active": true, "kinetic_energy": "La 75%, Se 15%"}, {"frequency_cm-1": 89, "symmetry": "Bu (⊥ b)", "relative_intensity": 22, "raman_active": false, "kinetic_energy": "La 43%, Ag 39%, Se 19%"}, {"frequency_cm-1": 96, "symmetry": "Ag", "relative_intensity": null, "raman_active": true, "kinetic_energy": "Ag 54%, Se 36%"}, {"frequency_cm-1": 98, "symmetry": "Au (∥ b)", "relative_intensity": 4, "raman_active": false, "kinetic_energy": "La 65%, Ag 19%, Se 16%"}, {"frequency_cm-1": 104, "symmetry": "Bg", "relative_intensity": null, "raman_active": true, "kinetic_energy": "Ag 45%, Se 38%, La 17%"}, {"frequency_cm-1": 108, "symmetry": "Ag", "relative_intensity": null, "raman_active": true, "kinetic_energy": "Se 93%"}, {"frequency_cm-1": 109, "symmetry": "Au (∥ b)", "relative_intensity": 31, "raman_active": false, "kinetic_energy": "Se 76%, La 24%"}, {"frequency_cm-1": 109, "symmetry": "Bu (⊥ b)", "relative_intensity": 3, "raman_active": false, "kinetic_energy": "Se 96%"}, {"frequency_cm-1": 119, "symmetry": "Ag", "relative_intensity": null, "raman_active": true, "kinetic_energy": "Se 49%, La 46%"}, {"frequency_cm-1": 120, "symmetry": "Bu (⊥ b)", "relative_intensity": 45, "raman_active": false, "kinetic_energy": "Se 74%, La 16%"}, {"frequency_cm-1": 126, "symmetry": "Ag", "relative_intensity": null, "raman_active": true, "kinetic_energy": "Se 52%, La 43%"}, {"frequency_cm-1": 127, "symmetry": "Bg", "relative_intensity": null, "raman_active": true, "kinetic_energy": "La 70%, Se 17%"}, {"frequency_cm-1": 131, "symmetry": "Bu (⊥ b)", "relative_intensity": 85, "raman_active": false, "kinetic_energy": "Se 53%, La 25%, Ag 22%", "motion": "stretches Ag–Se"}, {"frequency_cm-1": 135, "symmetry": "Bg", "relative_intensity": null, "raman_active": true, "kinetic_energy": "Se 73%, La 23%"}, {"frequency_cm-1": 136, "symmetry": "Au (∥ b)", "relative_intensity": 100, "raman_active": false, "kinetic_energy": "Se 59%, La 39%"}, {"frequency_cm-1": 141, "symmetry": "Bu (⊥ b)", "relative_intensity": 71, "raman_active": false, "kinetic_energy": "Se 60%, La 37%"}, {"frequency_cm-1": 141, "symmetry": "Ag", "relative_intensity": null, "raman_active": true, "kinetic_energy": "Se 74%, Ag 16%"}, {"frequency_cm-1": 146, "symmetry": "Bu (⊥ b)", "relative_intensity": 29, "raman_active": false, "kinetic_energy": "La 76%, Se 18%"}, {"frequency_cm-1": 151, "symmetry": "Ag", "relative_intensity": null, "raman_active": true, "kinetic_energy": "Se 76%, La 17%"}, {"frequency_cm-1": 152, "symmetry": "Bg", "relative_intensity": null, "raman_active": true, "kinetic_energy": "Se 74%, Ag 22%"}, {"frequency_cm-1": 155, "symmetry": "Au (∥ b)", "relative_intensity": 0, "raman_active": false, "kinetic_energy": "Se 77%, Ag 19%", "motion": "stretches Ag–Se"}, {"frequency_cm-1": 156, "symmetry": "Bg", "relative_intensity": null, "raman_active": true, "kinetic_energy": "Se 87%"}, {"frequency_cm-1": 160, "symmetry": "Au (∥ b)", "relative_intensity": 12, "raman_active": false, "kinetic_energy": "Se 89%", "motion": "stretches Ag–Se"}, {"frequency_cm-1": 163, "symmetry": "Au (∥ b)", "relative_intensity": 0, "raman_active": false, "kinetic_energy": "Se 85%"}, {"frequency_cm-1": 168, "symmetry": "Bg", "relative_intensity": null, "raman_active": true, "kinetic_energy": "Se 87%", "motion": "stretches Ag–Se"}, {"frequency_cm-1": 168, "symmetry": "Ag", "relative_intensity": null, "raman_active": true, "kinetic_energy": "Se 66%, Ag 32%", "motion": "stretches Ag–Se"}, {"frequency_cm-1": 176, "symmetry": "Bu (⊥ b)", "relative_intensity": 8, "raman_active": false, "kinetic_energy": "Se 84%", "motion": "stretches Ag–Se"}, {"frequency_cm-1": 179, "symmetry": "Bg", "relative_intensity": null, "raman_active": true, "kinetic_energy": "Se 80%", "motion": "stretches Ag–Se"}, {"frequency_cm-1": 185, "symmetry": "Ag", "relative_intensity": null, "raman_active": true, "kinetic_energy": "Se 78%, Ag 19%", "motion": "stretches Ag–Se"}, {"frequency_cm-1": 185, "symmetry": "Au (∥ b)", "relative_intensity": 0, "raman_active": false, "kinetic_energy": "Se 75%, Ag 21%", "motion": "stretches Ag–Se"}, {"frequency_cm-1": 187, "symmetry": "Bg", "relative_intensity": null, "raman_active": true, "kinetic_energy": "Se 77%, Ag 23%", "motion": "stretches Ag–Se"}, {"frequency_cm-1": 190, "symmetry": "Bu (⊥ b)", "relative_intensity": 22, "raman_active": false, "kinetic_energy": "Se 81%, Ag 17%", "motion": "stretches Ag–Se"}]}, "ground_state": {"method": "r²SCAN+rVV10", "program": "dft", "energy_above_hull_meV_per_atom": 0, "magnetic_order": "none"}, "notes_on_the_results": {"notes": ["The second strongest line, at 131 cm⁻¹, is 85% as strong as the strongest, so a small error could make them change places.", "The Born charges, as means over directions and each element's atoms, are 0.97 for Ag, 4.34 for La and −2.65 for Se. A line's dipole needn't follow from the mean Born charges, since their principal values run from 0.78 to 1.32 for Ag and from −3.06 to −1.89 for Se."]}, "run_times": {"this_property": ["r²SCAN+rVV10 finite-difference Γ-point phonons with their ground state (16 atoms, 60 k-points): 6.5 min on 16 vCPUs (Intel Xeon).", "r²SCAN DFPT permittivity and Born charges with their ground state (16 atoms, 60 k-points, further k-points of its own for the field's response): 2.7 min on 16 vCPUs (AMD EPYC).", "Together these used 2.5 vCPU-hours."]}}